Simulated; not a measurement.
{"formula": "CsKVBr6", "space_group": "Cm", "property": "electric field gradients and quadrupole couplings", "method": {"name": "r²SCAN+U+rVV10 (U = 1 eV on V)", "program": "dft", "known_error": "In our tests on 74 crystals, none a known magnet or with a U, 83 quadrupole couplings lay typically 10% from the measured ones, but small ones can be far off, and in four salts with nearly degenerate d orbitals Fe's Mössbauer splittings were mostly 1.6 to 3 times too large."}, "notes": ["The gradients are for atoms at rest. Vzz is the tensor's principal value of largest size. A coupling is the size of eQVzz/h, for the isotope's tabulated quadrupole moment Q (Stone, IAEA, INDC(NDS)-0833, 2021). A site's number counts its element's sites in the structure's order.", "The gradients are those of the magnetic state, whose order, uneven filling of the orbitals or slight distortion can give a site a gradient or an asymmetry that the structure's symmetry forbids. Where it makes a site's atoms differ, the largest is given. An NQR line leaves out the hyperfine field of that order, which would split it.", "The remaining notes are on the crystal's structure and ground state.", "In our tests on five chlorides and bromides, the gap in r²SCAN with a U was up to 1.5 eV too narrow.", "r²SCAN+U+rVV10 can choose the wrong magnetic order, or give one to a crystal that really has none.", "A U can give moments to a compound with one d electron that really has none, as it does the metal SrVO₃, and VO₂, whose ions really pair.", "With a U, an order of the d orbitals can distort a crystal far more than it really does."], "caution": "Some of these results are doubtful; see the notes after them.", "values": {"sites": {"Cs": {"Vzz_1e21_V_per_m2": 3.59, "asymmetry": 0.66, "isotope": "133Cs", "quadrupole_coupling_size_MHz": 0.298, "highest_NQR_line_MHz": 0.061}, "K": {"Vzz_1e21_V_per_m2": 0.33, "asymmetry": 0.88, "isotope": "39K", "quadrupole_coupling_size_MHz": 0.478, "highest_NQR_line_MHz": 0.268}, "V": {"Vzz_1e21_V_per_m2": 8.73, "asymmetry": 0.07, "isotope": "51V", "quadrupole_coupling_size_MHz": 11.0, "highest_NQR_line_MHz": 2.35}, "Br1": {"Vzz_1e21_V_per_m2": 25.9, "asymmetry": 0.33, "Vzz_axis": "towards a neighbouring V", "isotope": "79Br", "quadrupole_coupling_size_MHz": 193, "highest_NQR_line_MHz": 98.3}, "Br2": {"Vzz_1e21_V_per_m2": 25.0, "asymmetry": 0.19, "Vzz_axis": "towards a neighbouring V", "isotope": "79Br", "quadrupole_coupling_size_MHz": 186, "highest_NQR_line_MHz": 93.7}, "Br3": {"Vzz_1e21_V_per_m2": 25.4, "asymmetry": 0.24, "Vzz_axis": "towards a neighbouring V", "isotope": "79Br", "quadrupole_coupling_size_MHz": 190, "highest_NQR_line_MHz": 95.7}, "Br4": {"Vzz_1e21_V_per_m2": 25.6, "asymmetry": 0.18, "Vzz_axis": "towards a neighbouring V", "isotope": "79Br", "quadrupole_coupling_size_MHz": 191, "highest_NQR_line_MHz": 96.2}}}, "structure": {"cell": {"a": 12.707, "b": 7.229, "c": 6.135, "beta": 90.2}, "sites": [["Cs", "2a", 0, 0, 0], ["K", "2a", 0.3389, 0, 0.4725], ["V", "2a", 0.6687, 0, 0.2627], ["Br", "2a", 0.506, 0, 0.0289], ["Br", "2a", 0.8298, 0, 0.4966], ["Br", "4b", 0.089, 0.2582, 0.4953], ["Br", "4b", 0.2483, 0.2572, 0.0303]], "relaxed_in": "r²SCAN+U+rVV10 (U = 1 eV on V)", "starting_structure": "a calculated one from the Alexandria database"}, "ground_state": {"method": "r²SCAN+U+rVV10", "program": "dft", "energy_above_hull_meV_per_atom": 41, "magnetic_order": "ferromagnetic", "kind_of_order_is_decided_in_this_method": false}, "notes_on_the_results": {"notes": ["By Löwdin's projections, Br1's p orbital along the axis of Vzz holds 1.67 electrons, and the two across it 1.86 each on average; Br3's p orbital along the axis of Vzz holds 1.65 electrons, and the two across it 1.87 each on average; Br4's p orbital along the axis of Vzz holds 1.66 electrons, and the two across it 1.85 each on average. These counts move charge from anions to cations, so they compare only between sites with like neighbours, and to about 0.03 electron. In our tests such counts followed large changes of a gradient, but not always those of about 10%.", "Where the asymmetry is near 1, Vzz's sign and axis say little.", "The remaining notes are on the crystal's structure and ground state.", "The crystal's relaxation moved far from the starting structure.", "The crystal's relaxation began in space group P312 with 9 atoms in the primitive cell, and didn't keep that symmetry.", "The magnetic order is undecided, since the lowest states are too close to rank with confidence.", "The gap depends on the order: in r²SCAN+U+rVV10 and on the same k-points, another state, with opposed spins and no net moment, has a gap that is 0.12 eV wider.", "The electrons with a U may settle in several states, and this is the lowest that a search found in this cell."]}, "run_times": {"this_property": ["r²SCAN+U+rVV10 single point with electric field gradients (9 atoms, 150 k-points, spin-polarised): 59 s on 16 vCPUs (Intel Xeon).", "r²SCAN+U+rVV10 single point (9 atoms, 150 k-points, spin-polarised): 65 s on 16 vCPUs (Intel Xeon).", "Together these used 33 vCPU-minutes."]}}